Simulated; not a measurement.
{"formula": "LiPuRuRh", "space_group": "F-43m", "property": "optical response and colour of a metal", "method": {"name": "r²SCAN", "program": "dft", "known_error": "In our tests on 21 metals, its reflectance near 633 nm missed the measured one by 4 percentage points in the median, but by 19 to 28 in copper, TiN and AuAl₂, and in an earlier test by 38 in VN."}, "notes": ["The spectrum is that of independent particles, without local fields or spin–orbit coupling. The free electrons' damping isn't calculated, but taken as 0.1 eV. The transitions between bands are smeared by 0.1 eV, and their lifetimes, which would smooth peaks and dips, are left out.", "A reflectance is a flat surface's at normal incidence, and the colour is that of its mirror reflection in daylight. They and ε are means over polarisations. The film is free-standing and has that mean ε, and the sunlight is AM1.5G. The sphere is far smaller than the wavelength, and a value for a range is a mean over photon energy. The dip is the lowest clear local minimum from 390 to 750 nm, and its place is only rough.", "These are the figures of the magnetic order that is given, and can change much with that order. The plasma energy and colour can be far off if the moments are false. Correlation, which makes the electrons of a narrow f band heavier, is left out, so the real plasma energies are probably lower. r²SCAN misplaces the f levels of Pu, so the transitions from or to them are unreliable.", "The lowest plasmon is taken as the first energy at which ε₁ rises through zero with an ε₂ under 2, or under 5 if that zero is sharp. The strongest peak of energy loss can lie far higher. Over 8 eV ε₁ often grazes zero, so the plasmon can be many eV wide, and another zero could have counted. Its energy hasn't been tested against measurement.", "The remaining notes are on the crystal's structure and ground state.", "A partly filled 5f shell has several states in r²SCAN, and a calculation can end in one that is up to 0.1 eV per atom above the lowest, with another gap and another ranking of the magnetic orders. In our tests, r²SCAN's volumes for metals with moments on plutonium ran from 6% too small to 10% too large.", "The ground state's moments on plutonium are the spins alone, without the orbital moments that spin–orbit coupling brings. The real moments on plutonium, and their order, may be quite different, and in many such metals they vanish.", "DFT can miss strong correlation in the 5f bands of plutonium, so the real states at the Fermi level may be quite different.", "The magnetic orders were compared without spin–orbit coupling, which is strong on Ru, and can change which is lowest.", "r²SCAN can give a metal moments that are too large, or that the real one lacks, and can choose the wrong order."], "caution": "The crystal's structure or ground state is in some doubt; see the notes after the results.", "structure": {"cell": {"a": 6.308}, "sites": [["Li", "4a", 0, 0, 0], ["Pu", "4b", 0.5, 0.5, 0.5], ["Ru", "4c", 0.25, 0.25, 0.25], ["Rh", "4d", 0.75, 0.75, 0.75]], "relaxed_in": "r²SCAN", "starting_structure": "a calculated one from the Open Quantum Materials Database"}, "values": {"unscreened_plasma_energy_of_free_electrons_eV": 3.11, "lowest_plasmon_eV": 12.12, "interband_onset_eV": null, "reflectance_percent": {"450 nm": 58, "550 nm": 59, "633 nm": 56, "650 nm": 55}, "permittivity_at_633_nm": {"ε1": 15, "ε2": 31}, "dip_in_reflectance": {"wavelength_nm": 400, "reflectance_percent": 53}, "interband_ε2": {"0.5 eV": 52, "0.75 eV": 43, "1 eV": 37, "1.25 eV": 34, "1.5 eV": 26, "2 eV": 32, "3 eV": 20, "5 eV": 11}, "colour_CIELAB": {"L*": 81, "a*": -1, "b*": 1, "C*": 2}, "sunlight_absorbed_by_an_opaque_piece_percent": 42, "daylight_through_a_10_nm_film_percent": 13, "absorption_of_a_small_sphere_in_water_um2_per_um3": {"400 to 700 nm": 9.5, "700 to 1350 nm": 3.8}, "mean_interband_ε2_from_800_to_2500_nm": 38}, "ground_state": {"method": "r²SCAN", "program": "dft", "energy_above_hull_meV_per_atom": 52, "magnetic_order": "ferrimagnetic"}, "notes_on_the_results": {"notes": ["The mean ε₁ first rises through zero at 0.39 eV, but with an ε₂ of 62 that is too damped to count as a plasmon. The lowest zero that is sharp, or has little loss, is the plasmon at 12.12 eV.", "Up to 8 eV, the mean ε₂ of the transitions between bands has a local peak of 34 at 2.1 eV. It is already over 1 at 0.3 eV, the lowest energy that is looked at, so no onset is given. A clear window, in which it stays under 1 just above the plasmon, is looked for only where the plasmon lies under 5 eV.", "The absorption of a small sphere of it in water has no strong, clear peak between 0.5 and 5 eV, but rises to 47 μm² per μm³ by 5 eV. The sphere's plasmon needs ε₁ near −3.5 and a small ε₂.", "The remaining notes are on the crystal's structure and ground state.", "Spin–orbit coupling takes the ground state's density of states at the Fermi level from 0.86 to 1.15 per eV per atom. So large a change may come from a sharp peak, and is then unreliable."]}, "run_times": {"this_property": ["r²SCAN single point with independent-particle optics (4 atoms, 15×15×15 k-mesh, 42 empty bands, k·p interpolation between the k-points, spin-polarised): 8.4 min on 4 vCPUs (Intel Xeon)."]}}